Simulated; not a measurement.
{"formula": "Sb2Se3", "space_group": "Pnma", "property": "band gap under pressure", "method": {"name": "r²SCAN+rVV10, from cells of slightly less and more volume with the shape and atoms relaxed, at 0 K", "program": "dft", "known_error": "In our tests of r²SCAN on nine mostly stiff crystals without moments, the gap's dE/d ln V was on average 1.0 eV from the measured one and its dE/dP 7 meV per GPa, though a soft crystal's error per GPa can be many times that."}, "notes": ["Its molecules, chains or layers are only weakly bound to one another, so the modulus, and any slope per GPa, is rough.", "The slopes leave out spin–orbit coupling, which can change them.", "The remaining notes are on the crystal's structure and ground state.", "A crystal with this formula and space group has been made, but this one began from another, predicted structure, and needn't have the same arrangement of atoms.", "Without spin–orbit coupling, a narrow gap in r²SCAN+rVV10 of a compound of Sb, Te, Hg or Tl can be too wide as well as too narrow."], "caution": "The crystal's structure or ground state is in some doubt; see the notes after the results.", "structure": {"cell": {"a": 12.557, "b": 3.818, "c": 12.446}, "sites": [["Sb", "4c", 0.034, 0.25, 0.2383], ["Sb", "4c", 0.2453, 0.25, 0.442], ["Se", "4c", -0.015, 0.25, 0.6163], ["Se", "4c", 0.1109, 0.25, 0.961], ["Se", "4c", 0.2404, 0.25, 0.2336]], "relaxed_in": "r²SCAN+rVV10", "starting_structure": "a calculated one from the Materials Project"}, "values": {"gap_slope_with_pressure_meV_per_GPa": -88.0, "gap_slope_with_log_volume_eV": 1.47, "least_direct_gap_slope_with_log_volume_eV": 1.47, "hydrostatic_bulk_modulus_GPa": 16.8}, "measured": ["Measured: bulk modulus 32.7 GPa (powder, pressure-volume equation of state).", "Measured: bulk modulus 30 GPa (powder, pressure-volume equation of state).", "Measured: pressure slope of the gap -140 meV/GPa."], "ground_state": {"method": "r²SCAN+rVV10", "program": "dft", "energy_above_hull_meV_per_atom": 67, "band_gap_eV": 0.61, "band_gap_with_spin_orbit_eV": 0.54, "magnetic_order": "none"}, "notes_on_the_results": {"notes": ["With 2% less and more volume (steps of 0.02 in ln V), and the shape and atoms relaxed, the pressure changes by +0.36 and −0.31 GPa, which is a bulk modulus of 16.8 GPa. Each 1% of volume changes a by 0.53%, b by −0.01% and c by 0.48%.", "The r²SCAN+rVV10 gap changes by −28 meV when squeezed and by +31 meV when stretched, so dE/d ln V is 1.47 eV and dE/dP is −88.0 meV per GPa.", "The gap stays direct, so the least direct gap has nearly the same slope.", "The remaining notes are on the crystal's structure and ground state.", "The crystal's relaxation moved far from the starting structure.", "The crystal lies 67 meV per atom above another structure of this formula, a measured one (COD 1537807) in space group Pnma too but with its atoms arranged differently."]}, "run_times": {"this_property": ["r²SCAN+rVV10 relaxation in a fixed cell, 6 runs (20 atoms, 90 k-points): from 16 s (1 step) to 62 s (5 steps) on 16 vCPUs (Intel Xeon), summing to 4.2 min.", "r²SCAN+rVV10 single point with band energies, 3 runs (20 atoms, 40 k-points, bands at 14 k-points): 11 to 12 s each on 16 vCPUs (Intel Xeon), summing to 35 s.", "Together these used 76 vCPU-minutes."]}}